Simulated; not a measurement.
{"conductor": "Mo (bcc)", "grain_boundary": "asymmetric 35.4° boundary (1 -4 1)/(-11 -4 5) (Σ27)", "guest": "C", "series": ["One C atom in each repeat of the asymmetric 35.4° boundary (1 -4 1)/(-11 -4 5) (Σ27) of Mo (bcc)"], "method_of_the_energies": "Plane-wave PAW DFT in our DFT code, at 0 K, without vibrations or spin–orbit coupling. The periodic cell has 250 atoms, and two boundaries about 16 Å apart, which an inversion makes alike. r²SCAN relaxed its atoms (to 0.015 eV/Å, on a coarser mesh, and without the program's test for saddles) and its third vector. The energies are single points on a mesh of 16 k-points in the whole zone, in a single layer along the normal, with a Gaussian smearing of 0.15 eV extrapolated to none, and with the search for lower electronic states on. Those in PBEsol and RPBE are on r²SCAN's structures, scaled evenly to each method's own bulk volume. The plane waves fade out smoothly around 540 eV in r²SCAN, 510 eV in PBEsol and 510 eV in RPBE. The segregation energy is the cost of moving the guest to the boundary from the perfect crystal, so a negative one favours the boundary. In the perfect crystal the guest has the lowest of 2 forms that r²SCAN relaxed, in holes that a learned potential proposed or in an atom's place. That cell is fixed, and has 144 sites and 64 k-points. Any of the host's atoms that are gained or lost count at the bulk's energy. The clean boundary has the same cutoffs and k-points.", "method_of_the_resistance": "Landauer transmission at zero bias between two semi-infinite perfect crystals, from plane-wave PAW DFT in our DFT code, in r²SCAN, PBEsol and LAK (the meta-GGA of Lebeda, Aschebrock and Kümmel), all on one structure. The junction's potential comes from a slab of 367 atoms, with about 15 Å or more of each crystal, k-points that span 38 Å or more, a Gaussian smearing of 0.1 eV and no search for lower electronic states. Each crystal's potential comes from a bulk run of its own. The plane waves fade out smoothly around 540 eV in r²SCAN, 510 eV in PBEsol and 570 eV in LAK. The conductance per area, G, is averaged over the electrons' energies at 300 K, with the atoms at rest, and is summed over 42 inequivalent k-points in r²SCAN, on a fixed mesh of 10×8. With G₁ and G₂ the perfect crystals' ballistic conductances, the specific resistance is 1/G − (1/G₁ + 1/G₂)/2, a formula that takes the arriving electrons' directions to be randomised. 1 fΩ m² is 10⁻¹⁵ Ω m². The junction is one boundary of the periodic cell, cut midway to the next on each side, and not relaxed again. The program's second, refined self-consistent run was left out.", "structure_found_by": "The clean boundary is the lowest that r²SCAN relaxed after a search on learned potentials. The learned potential PET-MAD relaxed one C atom in each of 211 of the boundary's holes, which gave 67 unlike sites that lie within 4 Å of its plane and beside a disturbed atom. This series takes that potential's three lowest, and others spread evenly over its ranks. This one was number 21 from the lowest, and r²SCAN relaxed it, with no annealing. The guests repeat with the cell.", "tests": "For three lone O and C atoms at such boundaries in Ru and Cu, finer meshes at the boundary changed the segregation energy by at most 0.025 eV (2.5%). A finer sum over k-points, with 15 Å of each crystal in place of 11, changed the added resistance by at most 3% of itself. Thicker grains weren't tested with a guest. Without one, grains about 1.7 times as thick changed the resistance by 7% in MoSi2, by 4% in Cu and by under 2% in seven other conductors. On 15 ordered grain boundaries in 11 conductors, 25 Å of each crystal in the slab changed the resistance by at most 0.5%. As a second code, SIESTA with TBtrans repeated 21 of our smaller general boundaries and faults in PBEsol, on the same structures and by the same formula. Of those, 9 had guests, and all were drawn at random. Our DFT code's whole resistance differed from SIESTA's by a median 0.9%, and by at most 19%.", "lab_check": "We found no usable measurement of what a known amount of an impurity adds to a boundary's resistance. On elemental metals' clean boundaries this method missed its lab check, as in earlier studies, since real polycrystals resisted up to several times as much. These energies haven't been compared with measurements.", "geometry": {"chosen": "At random, from the boundaries with unlike planes on the two sides that fit a small periodic cell, are turned by over 15° and lie over 10° from a symmetric one, leaving out those near Σ3 to Σ11. It stands for a general boundary, but isn't a draw from a real film's.", "lower grain": {"plane": "(1 -4 1)", "along_x": "[-1 -1 -3]"}, "upper grain": {"plane": "(-11 -4 5)", "along_x": "[-1 -1 -3]"}, "disorientation_deg": 35.4, "that_smallest_equivalent_rotation's_axis_from_the_boundary's_normal_deg": 18, "sigma": 27, "largest_strain_of_either_grain_in_the_plane_percent": 0.0, "r²SCAN_lattice_constants_A": [3.151, 3.151, 3.151]}, "guests_per_nm2": 0.79, "segregation_energy_eV": {"r²SCAN": -1.52, "PBEsol": -1.53, "RPBE": -1.42}, "resistance": {"r²SCAN": {"specific_resistance_fOhm_m2": 0.962, "conductance_per_fOhm_m2": 0.5611, "perfect_crystal's_ballistic_conductance_per_fOhm_m2": {"lower grain": 1.23, "upper grain": 1.21}, "percent_of_channels_reflected": {"lower grain": 54.3, "upper grain": 53.6}, "percent_that_must_reflect_for_want_of_a_channel_at_the_same_wavevector_of_this_cell": {"lower grain": 3.0, "upper grain": 2.0}, "change_in_the_resistance_on_every_other_k_point_percent": -0.4}, "PBEsol": {"specific_resistance_fOhm_m2": 0.923, "conductance_per_fOhm_m2": 0.5825, "perfect_crystal's_ballistic_conductance_per_fOhm_m2": {"lower grain": 1.27, "upper grain": 1.25}, "percent_of_channels_reflected": {"lower grain": 54.1, "upper grain": 53.4}, "percent_that_must_reflect_for_want_of_a_channel_at_the_same_wavevector_of_this_cell": {"lower grain": 3.0, "upper grain": 2.0}, "change_in_the_resistance_on_every_other_k_point_percent": 0.1}, "LAK": {"specific_resistance_fOhm_m2": 1.02, "conductance_per_fOhm_m2": 0.5353, "perfect_crystal's_ballistic_conductance_per_fOhm_m2": {"lower grain": 1.19, "upper grain": 1.16}, "percent_of_channels_reflected": {"lower grain": 54.9, "upper grain": 54.0}, "percent_that_must_reflect_for_want_of_a_channel_at_the_same_wavevector_of_this_cell": {"lower grain": 4.0, "upper grain": 2.0}, "change_in_the_resistance_on_every_other_k_point_percent": -0.8}}, "its_range_across_methods_as_percent_of_their_mean": 9.7, "resistivity_that_one_such_boundary_across_a_line_every_10_nm_would_add_uOhm_cm": {"r²SCAN": 9.62, "PBEsol": 9.23, "LAK": 10.2}, "the_clean_boundary": {"r²SCAN_energy_J_m2": 2.17, "specific_resistance_fOhm_m2": {"r²SCAN": 0.944, "PBEsol": 0.908, "LAK": 0.996}}, "added_resistance": {"fOhm_m2": {"r²SCAN": 0.018, "PBEsol": 0.015, "LAK": 0.021}, "as_percent_of_the_clean": {"r²SCAN": 1.9, "PBEsol": 1.6, "LAK": 2.1}, "agreement": "Every method has the resistance rise.", "fOhm_m2_on_every_other_k_point": {"r²SCAN": 0.015, "PBEsol": 0.014, "LAK": 0.019}}, "the_boundary": {"about": "In r²SCAN, against the perfect crystal with as many atoms. An atom is disturbed if its dozen or so nearest neighbours lie, as a root mean square, over 0.27 Å from their places on either side. Those counts, the distances and the holes are of the host's atoms alone. A guest's neighbours reach to 1.25 times its shortest bond to another element, allowing for the atoms' sizes.", "guests": [{"height_over_the_boundary's_plane_A": 1.4, "neighbours_A": [["Mo", 2.04], ["Mo", 2.06], ["Mo", 2.13], ["Mo", 2.13], ["Mo", 2.16], ["Mo", 2.2]], "Voronoi_volume_A3": 9.8, "Bader_charge_e": -1.55}], "the_guest_in_the_bulk": {"sort": "an added atom", "neighbours_A": [["Mo", 1.95], ["Mo", 1.95], ["Mo", 2.18], ["Mo", 2.18], ["Mo", 2.18], ["Mo", 2.18]], "Voronoi_volume_A3": 9.2, "Bader_charge_e": -1.56}, "farthest_that_a_host_atom_moved_A": 0.48, "with_the_guests": {"repeat's_area_A2": 126.3, "excess_volume_A3_per_A2": 0.28, "disturbed_atoms_per_nm2": 29.3, "thickness_of_their_layer_A": 5.7, "change_in_pairs_within_3.8_A_per_nm2": {"Mo–Mo": -8.7}, "shortest_distances_A": {"Mo–Mo": {"here": 2.42, "in_the_bulk": 2.73}}, "roomiest_hole's_distance_to_its_atoms_A": {"here": 2.28, "in_the_bulk": 1.76}}, "clean": {"repeat's_area_A2": 126.3, "excess_volume_A3_per_A2": 0.23, "disturbed_atoms_per_nm2": 28.5, "thickness_of_their_layer_A": 4.8, "change_in_pairs_within_3.8_A_per_nm2": {"Mo–Mo": -9.5}, "shortest_distances_A": {"Mo–Mo": {"here": 2.41, "in_the_bulk": 2.73}}, "roomiest_hole's_distance_to_its_atoms_A": {"here": 2.3, "in_the_bulk": 1.76}}}, "structure": {"repeat_in_the_plane_A": [[10.4499, 0.0, 0.0], [0.475, 12.0915, 0.0]], "lower_crystal": {"fills_the_heights_below_A": 0.0, "vectors_A": [[-1.9, -4.0305, 0.0], [5.225, 0.0, 0.0], [-2.85, -1.1196, 0.7426]], "atoms_A": [["Mo", 7.837, 8.621, -0.371]]}, "atoms_between_A": [["Mo", 3.098, 3.478, 0.333], ["Mo", 8.329, 3.476, 0.335], ["Mo", 1.658, 11.532, 0.375], ["Mo", 6.887, 11.528, 0.379], ["Mo", 4.975, 7.497, 0.399], ["Mo", 10.201, 7.494, 0.4], ["Mo", 5.475, 2.354, 1.085], ["Mo", 0.25, 2.352, 1.087], ["Mo", 2.124, 6.385, 1.13], ["Mo", 7.356, 6.384, 1.133], ["Mo", 4.029, 10.404, 1.139], ["Mo", 9.261, 10.399, 1.159], ["Mo", 2.612, 1.233, 1.823], ["Mo", 7.843, 1.229, 1.831], ["Mo", 4.504, 5.267, 1.834], ["Mo", 9.731, 5.268, 1.844], ["Mo", 6.4, 9.282, 1.898], ["Mo", 1.173, 9.285, 1.904], ["Mo", 6.89, 4.152, 2.544], ["Mo", 1.663, 4.159, 2.55], ["Mo", 4.992, 0.11, 2.589], ["Mo", 10.212, 0.108, 2.596], ["Mo", 3.538, 8.163, 2.644], ["Mo", 8.768, 8.164, 2.655], ["Mo", 4.053, 3.042, 3.286], ["Mo", 9.283, 3.039, 3.286], ["Mo", 2.599, 11.078, 3.334], ["Mo", 7.829, 11.069, 3.351], ["Mo", 5.902, 7.05, 3.378], ["Mo", 0.674, 7.052, 3.386], ["Mo", 6.481, 1.904, 4.031], ["Mo", 1.256, 1.915, 4.032], ["Mo", 4.965, 9.938, 4.084], ["Mo", 3.046, 5.964, 4.093], ["Mo", 8.276, 5.956, 4.099], ["Mo", 10.204, 9.925, 4.16], ["Mo", 3.596, 0.814, 4.761], ["Mo", 5.402, 4.811, 4.764], ["Mo", 8.824, 0.801, 4.774], ["Mo", 0.191, 4.837, 4.794], ["Mo", 7.304, 8.771, 4.91], ["Mo", 2.073, 8.783, 4.922], ["Mo", 7.891, 3.851, 5.435], ["Mo", 2.65, 3.872, 5.453], ["Mo", 1.228, 11.777, 5.517], ["Mo", 6.463, 11.772, 5.523], ["Mo", 4.43, 7.633, 5.694], ["Mo", 9.647, 7.632, 5.728], ["Mo", 10.422, 2.569, 6.133], ["Mo", 5.199, 2.567, 6.134], ["Mo", 3.431, 10.57, 6.22], ["Mo", 8.693, 10.499, 6.255], ["Mo", 6.594, 6.263, 6.425], ["Mo", 1.38, 6.362, 6.453], ["Mo", 5.797, 9.641, 7.029], ["Mo", 2.647, 2.117, 7.132], ["Mo", 7.871, 2.125, 7.139], ["Mo", 0.883, 9.678, 7.348], ["Mo", 9.624, 0.119, 7.542], ["Mo", 4.39, 0.156, 7.553], ["Mo", 4.051, 5.115, 7.618], ["Mo", 9.264, 5.096, 7.623], ["Mo", 2.851, 7.841, 7.796], ["Mo", 7.987, 7.748, 7.82], ["Mo", 10.526, 2.871, 8.528], ["Mo", 5.29, 2.885, 8.53], ["Mo", 6.744, 0.419, 8.577], ["Mo", 1.503, 0.382, 8.583], ["C", 6.796, 9.239, 8.759], ["Mo", 10.294, 7.857, 8.905], ["Mo", 3.458, 10.284, 8.936], ["Mo", 8.688, 10.258, 8.938], ["Mo", 5.109, 7.843, 8.985], ["Mo", 1.221, 5.595, 9.133], ["Mo", 6.439, 5.573, 9.176], ["Mo", 2.516, 3.317, 9.552], ["Mo", 7.742, 3.3, 9.556], ["Mo", 9.131, 0.993, 9.906], ["Mo", 3.903, 1.007, 9.914], ["Mo", 5.883, 10.692, 10.013], ["Mo", 0.641, 10.722, 10.057], ["Mo", 2.097, 8.436, 10.281], ["Mo", 3.537, 6.135, 10.436], ["Mo", 8.79, 6.105, 10.437], ["Mo", 7.398, 8.316, 10.501], ["Mo", 10.136, 3.854, 10.815], ["Mo", 4.902, 3.86, 10.816], ["Mo", 6.314, 1.473, 11.087], ["Mo", 1.087, 1.487, 11.087], ["Mo", 3.015, 11.27, 11.332], ["Mo", 8.231, 11.264, 11.349], ["Mo", 4.465, 8.936, 11.543], ["Mo", 9.727, 8.94, 11.545], ["Mo", 0.676, 6.646, 11.725], ["Mo", 5.883, 6.619, 11.766], ["Mo", 2.065, 4.348, 12.002], ["Mo", 7.289, 4.34, 12.01], ["Mo", 3.478, 2.039, 12.3], ["Mo", 8.7, 2.032, 12.301], ["Mo", 10.612, 11.788, 12.552], ["Mo", 5.381, 11.782, 12.557], ["Mo", 1.61, 9.473, 12.782], ["Mo", 6.823, 9.483, 12.812], ["Mo", 3.031, 7.161, 12.992], ["Mo", 8.277, 7.135, 13.047], ["Mo", 9.673, 4.87, 13.251], ["Mo", 4.441, 4.873, 13.258], ["Mo", 0.636, 2.552, 13.522], ["Mo", 5.855, 2.546, 13.524], ["Mo", 2.064, 0.227, 13.788], ["Mo", 7.292, 0.227, 13.79], ["Mo", 3.973, 9.989, 14.029], ["Mo", 9.206, 9.99, 14.034], ["Mo", 10.633, 7.687, 14.261], ["Mo", 5.401, 7.686, 14.268], ["Mo", 1.597, 5.391, 14.488], ["Mo", 6.819, 5.385, 14.499], ["Mo", 8.238, 3.077, 14.748], ["Mo", 3.014, 3.078, 14.749], ["Mo", 9.668, 0.749, 15.01], ["Mo", 4.442, 0.749, 15.014], ["Mo", 1.13, 10.524, 15.263], ["Mo", 6.352, 10.523, 15.274], ["Mo", 7.772, 8.213, 15.508], ["Mo", 2.552, 8.21, 15.51]], "upper_crystal": {"fills_the_heights_above_A": 15.628, "vectors_A": [[-5.225, 0.0, 0.0], [-0.475, -12.0915, 0.0], [1.425, -2.3138, 0.2475]], "atoms_A": [["Mo", 2.547, 8.215, 15.504]]}}, "run_times": ["relaxations of the guest in the boundary's holes, on the learned potential PET-MAD (250 atoms): 528 s on 32 vCPUs (AMD EPYC).", "r²SCAN relaxation of the boundary with its guest, in our DFT code (250 atoms): 24 s on one H200.", "r²SCAN single points of the grains' perfect crystals, in our DFT code, 2 runs (1 atoms): 8 to 16 s each on one H200.", "r²SCAN relaxation of the clean boundary, in our DFT code (248 atoms): 13 s on one H200.", "relaxations of the guest in the perfect crystal's holes, on the learned potential PET-MAD (145 atoms): 44 s on 32 vCPUs (AMD EPYC).", "r²SCAN relaxation of the guest in the perfect crystal, in our DFT code, 2 runs (144 to 145 atoms): 14 to 24 s each on one H200.", "r²SCAN single point of the perfect supercell, in our DFT code, 2 runs (144 atoms): 8 to 79 s each on one H200.", "r²SCAN single point of the guest in the perfect crystal, in our DFT code (145 atoms): 89 s on one H200.", "PBEsol relaxation of the bulk, in our DFT code (1 atoms): 7 s on 16 vCPUs (AMD EPYC).", "PBEsol single point of the guest in the perfect crystal, in our DFT code (145 atoms): 55 s on one H200.", "PBEsol single point of the perfect supercell, in our DFT code (144 atoms): 38 s on one H200.", "RPBE relaxation of the bulk, in our DFT code (1 atoms): 9 s on 16 vCPUs (AMD EPYC).", "RPBE single point of the guest in the perfect crystal, in our DFT code (145 atoms): 60 s on one H100.", "RPBE single point of the perfect supercell, in our DFT code (144 atoms): 38 s on one H200.", "r²SCAN single point of the bicrystal with its guests, in our DFT code (250 atoms): 195 s on one H100.", "PBEsol single point of the bicrystal with its guests, in our DFT code (250 atoms): 115 s on one H200.", "PBEsol single points of the grains' perfect crystals, in our DFT code (1 atoms): 12 s on one H200.", "RPBE single point of the bicrystal with its guests, in our DFT code (250 atoms): 96 s on one H200.", "RPBE single points of the grains' perfect crystals, in our DFT code (1 atoms): 26 s on one H200.", "r²SCAN single point of the bicrystal, in our DFT code (248 atoms): 186 s on one H200.", "PBEsol single point of the bicrystal, in our DFT code (248 atoms): 91 s on one H200.", "RPBE single point of the bicrystal, in our DFT code (248 atoms): 102 s on one H200.", "r²SCAN transmission in our DFT code, 2 runs (366 to 367 atoms): 341 to 1,004 s each on one H200.", "PBEsol transmission in our DFT code, 2 runs (366 to 367 atoms): 310 to 330 s each on one H200.", "LAK transmission in our DFT code, 2 runs (366 to 367 atoms): 383 to 398 s each on one H200.", "r²SCAN relaxation of the boundary with its guests taken out again, in our DFT code (248 atoms): 25 s on one H200."]}